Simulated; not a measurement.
{"material": "amorphous Ge₁₃Sb₁₁Te₇₆", "family": "selector and phase-change alloys", "design": {"base": "Te", "second": "Ge", "second_percent": 13, "third": "Sb", "third_percent": 11, "fourth": null, "fourth_percent": 0}, "nominal_atomic_percent": {"Ge": 13.0, "Sb": 11.0, "Te": 76.0}, "method": "A learned potential (a NEP) cooled 6 melts of about 100 atoms (starting temperature 1200 K) at 0.7 to 2.1 K/ps, under 0.3 GPa, and another, PET-MAD, annealed them. r²SCAN+rVV10 then relaxed each glass's atoms and volume at 0 K. The melts were cooled under a load, which was chosen to bring six trial glasses near their measured densities. So fast a quench leaves more disorder than a real glass has, and the composition may really crystallise or unmix. VASP then calculated the cells in r²SCAN+rVV10 at one k-point, without spin. A cell counts as relaxed if no force is over 0.15 eV/Å. A learned potential proposes how the ions follow a strain or a field, and directions in which it slides are pinned. That can leave one cell's modulus a fifth too high. The moduli are Voigt's averages, an upper bound. Neighbours are counted within 0.4 Å of the sum of their covalent radii but not across four-membered rings, and their means are over the atoms. The mean bond length averages each kind of bond's median. The formation energy is from the elements' crystals and molecules, whose runs had their own cutoff and k-meshes, with no correction. The electrons' responses are plain r²SCAN's. The spectrum is of independent electrons on a finer mesh, with the empty bands raised by HSE06's shift. Tauc's line is fitted where α is 100,000 to 400,000 per cm. The index is at 1550 nm, from that spectrum alone. The index leaves out the defects' absorption, below the Tauc gap or under 0.25 eV in r²SCAN. A nearly gapless cell's index can be a fifth from the others'.", "check_against_measurements": {"summary": "Against measurements on chalcogenide films and glasses, this method's mean error, and its root-mean-square error in a change, were: density 3% low and 4% (32 cases, and 1 with no value); Young's modulus 14% low and 20% (32 cases); index 7% high and 11% (18 cases); dielectric constant κ 4% high and 24% (8 cases, and 2 with no value); Tauc gap 22% low and 29% (27 cases). Over amorphous materials of all sorts, they were 1% high and 2% for 50 bond lengths, and 1% high and 13% for 53 coordination numbers. Between like materials the Tauc gap did no better than predicting no change. There were too few cases to judge dielectric constant κ. No formation energy or thermal conductivity was compared.", "properties": {"density": {"bar": "met", "least_change_taken_as_resolved": "10%"}, "Young's modulus": {"bar": "missed, with an error in a change of 20%, against a bar of 13% and 44% for predicting no change", "least_change_taken_as_resolved": "22%"}, "refractive index": {"bar": "missed, with an error in a change of 11%, against a bar of 3.5% and 22% for predicting no change", "least_change_taken_as_resolved": "13%"}, "mean bond length": {"bar": "missed, with an error in a change of 2.7% among films, against a bar of 2% and 22% for predicting no change", "least_change_taken_as_resolved": "4%"}, "mean coordination number": {"bar": "missed, with an error in a change of 13% (15% among films), against a bar of 10% and 69% for predicting no change", "least_change_taken_as_resolved": "17%"}}, "failed": {"Tauc gap, between like materials": "an error in a change of 29%, against a bar of 9% and 24% for predicting no change"}}, "remarks": ["Tauc's line is fitted to the cells' mean r²SCAN spectrum of independent electrons, raised by that much, where α is 100,000 to 400,000 cm⁻¹."], "density_g_per_cm3": {"mean": 5.649, "standard_error": 0.019, "cells": 6}, "youngs_modulus_gpa": {"mean": 21.219, "standard_error": 0.21, "cells": 6}, "refractive_index": {"mean": 4.721, "standard_error": 0.104, "cells": 4}, "tauc_gap_ev": {"mean": 0.555, "standard_error": 0.044, "cells": 4}, "mean_coordination": {"mean": 2.548, "standard_error": 0.031, "cells": 6}, "mean_bond_length_angstrom": {"mean": 2.783, "standard_error": 0.007, "cells": 6}, "formation_energy_ev_per_atom": {"mean": 0.06, "standard_error": 0.002, "cells": 6}, "reuss_lower_bound_on_youngs_modulus_gpa": 19.324, "neighbours": {"Ge": {"Ge": {"number": 0.077, "median_distance_angstrom": 2.563}, "Te": {"number": 3.679, "median_distance_angstrom": 2.641}}, "Sb": {"Te": {"number": 3.227, "median_distance_angstrom": 2.888}}, "Te": {"Ge": {"number": 0.631, "median_distance_angstrom": 2.641}, "Sb": {"number": 0.468, "median_distance_angstrom": 2.888}, "Te": {"number": 1.143, "median_distance_angstrom": 2.857}}}, "spectrum": {"note": "Near and below the gap it includes the defect states that so fast a quench leaves.", "photon_energy_ev": [0.1, 0.6, 1.1, 1.6, 2.1, 2.6, 3.1, 3.6], "epsilon_2": [0.0, 5.824, 9.948, 15.987, 19.141, 19.132, 16.646, 13.206]}, "notes_on_the_results": {"remarks": ["2 of the 6 melts showed Bragg peaks at first, and ended amorphous only when cooled again, faster.", "Cell 1 gave no response to a field. Its gap in r²SCAN is under 0.25 eV, which is too narrow for a finite field.", "Cell 2 gave no response to a field. Its gap in r²SCAN is under 0.25 eV, which is too narrow for a finite field.", "Cell 3 gave no response to a field. Its gap in r²SCAN is under 0.25 eV, which is too narrow for a finite field.", "HSE06's highest filled and lowest empty levels at Γ, which may be a defect's, lie 0.34, 0.33, 0.25, 0.78 eV apart in the cells. It puts the six levels on each side of the gap 0.28 eV further apart, on average, than r²SCAN does.", "The cells' own indices are 4.823, 4.567, 4.526, 4.957, and those cells' mean density is 5.644 g/cm³.", "These cells' mean spectrum absorbs at the index's wavelength (α is about 40,000 cm⁻¹), so that figure is the real part."]}, "run_times": ["melt and quench on a learned NEP in LAMMPS, and an anneal on PET-MAD-S 1.6, 6 runs (97 to 102 atoms): 1,118 to 1,621 s each on 4 vCPUs (AMD EPYC).", "r²SCAN+rVV10 relaxation in VASP, 6 runs (97 to 102 atoms): 801 to 2,684 s each on 16 vCPUs (AMD EPYC, Intel Xeon).", "r²SCAN response to a field in VASP, with no result, 3 runs: 83 to 135 s each on 16 vCPUs (AMD EPYC, Intel Xeon).", "r²SCAN+rVV10 elastic constants in VASP, 6 runs (97 to 102 atoms): 1,393 to 2,421 s each on 16 vCPUs (AMD EPYC, Intel Xeon).", "HSE06 levels in VASP, 4 runs (97 to 102 atoms): 255 to 401 s each on 16 vCPUs (AMD EPYC, Intel Xeon).", "r²SCAN optical spectrum in VASP, 4 runs (97 to 102 atoms): 593 to 1,131 s each on 16 vCPUs (AMD EPYC, Intel Xeon).", "r²SCAN response to a field in VASP (102 atoms): 1,932 s on 16 vCPUs (AMD EPYC).", "r²SCAN+rVV10 force constants in VASP (102 atoms): 466 s on 16 vCPUs (AMD EPYC)."]}